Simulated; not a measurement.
{"formula": "MgAu2Ge", "space_group": "P2_1/m", "property": "optical response and colour of a metal", "method": {"name": "r²SCAN", "program": "dft", "known_error": "In our tests on 21 metals, its reflectance near 633 nm missed the measured one by 4 percentage points in the median, but by 19 to 28 in copper, TiN and AuAl₂, and in an earlier test by 38 in VN."}, "notes": ["The spectrum is that of independent particles, without local fields or spin–orbit coupling. The free electrons' damping isn't calculated, but taken as 0.1 eV. The transitions between bands are smeared by 0.1 eV, and their lifetimes, which would smooth peaks and dips, are left out.", "A reflectance is a flat surface's at normal incidence, and the colour is that of its mirror reflection in daylight. They and ε are means over polarisations. The film is free-standing and has that mean ε, and the sunlight is AM1.5G. The sphere is far smaller than the wavelength, and a value for a range is a mean over photon energy. The dip is the lowest clear local minimum from 390 to 750 nm, and its place is only rough.", "r²SCAN puts the filled d bands of Au too high, so any transitions from them begin too low, in a true metal by some tenths of an eV.", "The lowest plasmon is taken as the first energy at which ε₁ rises through zero with an ε₂ under 2, or under 5 if that zero is sharp. The strongest peak of energy loss can lie far higher. Over 8 eV ε₁ often grazes zero, so the plasmon can be many eV wide, and another zero could have counted. Its energy hasn't been tested against measurement."], "values": {"unscreened_plasma_energy_of_free_electrons_eV": 5.85, "least_unscreened_plasma_energy_over_polarisations_eV": 5.24, "polarisation_of_plasmon_and_onset": "in the direction in which the crystal conducts best", "lowest_plasmon_eV": 10.74, "interband_onset_eV": null, "reflectance_percent": {"450 nm": 70, "550 nm": 69, "633 nm": 64, "650 nm": 63}, "permittivity_at_633_nm": {"ε1": -7.5, "ε2": 29}, "dip_in_reflectance": {"wavelength_nm": 670, "reflectance_percent": 63}, "interband_ε2": {"0.5 eV": 57, "0.75 eV": 56, "1 eV": 50, "1.25 eV": 30, "1.5 eV": 29, "2 eV": 29, "3 eV": 11, "5 eV": 4.1}, "plasmonic_quality_−ε1/ε2_at_633_nm": 0.26, "colour_CIELAB": {"L*": 86, "a*": -1, "b*": -2, "C*": 2}, "sunlight_absorbed_by_an_opaque_piece_percent": 30, "daylight_through_a_10_nm_film_percent": 15, "width_of_hyperbolic_range_eV": 0.0, "absorption_of_a_small_sphere_in_water_um2_per_um3": {"400 to 700 nm": 12, "700 to 1350 nm": 4.0}, "mean_interband_ε2_from_800_to_2500_nm": 44}, "structure": {"cell": {"a": 3.57, "b": 7.028, "c": 6.082, "beta": 106.26}, "sites": [["Mg", "2e", 0.0309, 0.25, 0.0633], ["Au", "4f", 0.3855, 0.044, 0.7617], ["Ge", "2e", 0.7628, 0.25, 0.5115]], "relaxed_in": "r²SCAN", "starting_structure": "a calculated one from the Alexandria database"}, "ground_state": {"method": "r²SCAN", "program": "dft", "energy_above_hull_meV_per_atom": 124, "magnetic_order": "none"}, "notes_on_the_results": {"notes": ["The free electrons' plasma energy is 5.85 eV (6.5 at 3° from a, 5.8 along b and 5.2 nearly perpendicular to the ab plane). The plasmon is given for light polarised in the direction in which the crystal conducts best. With the transitions between bands, the lowest plasmon lies at 10.74 eV, where that polarisation's ε₁ rises through zero and ε₂, with the free electrons' part, is 1.8.", "For light polarised in the direction in which the crystal conducts best, the ε₂ of the transitions between bands is already over 1 at 0.3 eV, the lowest energy that is looked at, so no onset is given. A clear window, in which it stays under 1 just above the plasmon, is looked for only where the plasmon lies under 5 eV.", "At 633 nm, by axis, ε is −15 + 32i nearly perpendicular to the ab plane, −5.8 + 29i along b and −1.8 + 27i at 4° from a. Depending on the polarisation, the reflectance runs from 60 to 70%, a contrast of 10 points.", "The absorption of a small sphere of it in water has no strong, clear peak between 0.5 and 5 eV, but rises to 116 μm² per μm³ by 5 eV. The sphere's plasmon needs ε₁ near −3.5 and a small ε₂."]}, "run_times": {"this_property": ["r²SCAN single point with independent-particle optics (8 atoms, 384 k-points, 108 bands, k·p interpolation between the k-points): 4.1 min on 4 vCPUs (Intel Xeon)."]}}